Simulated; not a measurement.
{"formula": "Pb0.5Rh0.5O2", "space_group": "P4_2/mnm", "property": "random alloy", "of": {"alloy": "Pb1-xRhxO2", "x": 0.5}, "method": {"name": "r²SCAN on a special quasirandom cell of 60 atoms, at 0 K and without the entropy of mixing", "program": "The DFT code, and icet 4.0 for the arrangement", "known_error": "We have no test on such alloys, and in our tests on eight alloys of two metals, the mixing energy missed the measured or fitted one by 17 meV per atom on average, and by 48 in Cu–Au."}, "notes": ["Those differ slightly, which adds to the error of any difference between the runs, and can by itself fail a check.", "In our tests on metals, r²SCAN made strong magnets' moments 14% too large on average, and gave moments to many that have no magnetic order, which can also shift a mixing energy.", "Without a U, r²SCAN's gap in a compound with moments on an open d shell can be several times too narrow, or missing.", "Spin–orbit coupling is left out, though it is strong on Rh, and can change or remove the moments, and with them the order and any gap.", "The distances are means over each shared site's 6 nearest atoms.", "The formation energy is relative to fcc Pb, fcc Rh and O₂ molecules.", "Our list of phases has no other structure of this formula, so none was compared."], "values": {"mixing_energy_meV_per_atom": 73.8, "interaction_parameter_eV_per_shared_site": 0.885, "formation_energy_eV_per_atom": -0.886, "net_spin_moment_μB_per_atom": 0.17, "mean_sizes_of_spin_moments_in_atomic_spheres_μB": {"Rh": 0.48, "O": 0.1}, "density_g_per_cm3": 8.49, "volume_Å3_per_atom": 12.19, "volume_above_vegards_law_percent": 0.3, "mean_nearest_neighbour_distances_Å": {"Pb–O": 2.16, "Rh–O": 2.0}}, "structure": {"cell": {"a": 4.739, "c": 3.259}, "sites": [[{"Pb": 0.5, "Rh": 0.5}, "2a", 0, 0, 0], ["O", "4f", 0.3076, 0.3076, 0]], "relaxed_in": "r²SCAN", "starting_structure": "one between the relaxed PbO2 and RhO2, both begun in the structure of PbO2, which is a measured one from the Crystallography Open Database"}, "ground_state": {"method": "r²SCAN", "program": "dft", "energy_above_hull_meV_per_atom": 134}, "notes_on_the_results": {"notes": ["Among measured and predicted phases the hull is of Pb2Rh2O7 (Fd-3m) and solid O2 (C2/m), and lies 60 meV per atom below the end members in this structure, from which the mixing energy is taken.", "The mixing energy takes the end members on the cell's own k-points, and would be 73.9 meV per atom with them on their usual meshes. In our tests on small cells of metals, the k-points left errors of up to 4 meV per atom in the mixing energy.", "The cell's spins were started in the ferromagnetic order that was found for RhO2. No other start was tried, so a lower state may exist, and a real alloy's spins may be disordered. The mixing energy is taken from each end member's own lowest state, which for PbO2 has no moments.", "The structure is the supercell's average, in PbO2's symmetry, and the atoms lie up to 0.33 Å from its sites. A learned potential took the relaxation's first steps, and DFT finished it."]}, "run_times": {"this_property": ["r²SCAN single point, 25 runs: from 4 s (6 atoms, 432 k-points) to 30 s (6 atoms, 1,440 k-points, spin-polarised) on 4 vCPUs, summing to 3.8 min.", "r²SCAN single point, 2 runs (spin-polarised): 14 s (12 atoms, 704 k-points) and 6.5 min (60 atoms, 144 k-points) on 16 vCPUs (AMD EPYC).", "r²SCAN relaxation, 6 runs (6 atoms): from 7 s (216 k-points, spin-polarised, 3 steps) to 11 s (588 k-points, spin-polarised, 5 steps) on 4 vCPUs, summing to 53 s.", "r²SCAN relaxation, 2 runs (spin-polarised): 18 s (12 atoms, 704 k-points, 4 steps) and 5.4 min (60 atoms, 60 k-points, 7 steps) on 16 vCPUs (AMD EPYC).", "r²SCAN single point with band energies, 4 runs (6 atoms, 504 k-points): from 4 s (bands at 29 k-points) to 11 s (bands at 776 k-points) on 4 vCPUs (AMD EPYC 9R45), summing to 25 s.", "r²SCAN single point with band energies (6 atoms, 1,408 k-points, bands at 328 k-points, spin-polarised): 11 s on 16 vCPUs (AMD EPYC).", "r²SCAN single point with density of states (6 atoms, 250 k-points, 2,000-point k-mesh for the density of states): 20 s on 4 vCPUs (AMD EPYC 7R43).", "r²SCAN+SOC single point with density of states (6 atoms, 250 k-points, 2,000-point k-mesh for the density of states): 44 s on 4 vCPUs (AMD EPYC 9R45).", "r²SCAN+SOC single point with band energies (6 atoms, 250 k-points, bands at 12 k-points): 3 s on one H100 GPU.", "The learned potential PET-MAD, first guess at the structure, which DFT may not use (6 atoms): 9 s on 4 vCPUs (Intel Xeon).", "r²SCAN single point, 2 runs (spin-polarised, light settings): 22 s (6 atoms, 300 k-points) and 37 s (12 atoms, 160 k-points) on 4 vCPUs (AMD EPYC).", "The learned potential PET-OMat, relaxations of the shaken end members, with the choice of their supercell (60 atoms): 25 s on 4 vCPUs (Intel Xeon).", "icet and the learned potential PET-OMat, search for a special quasirandom structure, and its relaxation to start DFT from (60 atoms): 30 s on 4 vCPUs (Intel Xeon).", "Together these used 3.9 vCPU-hours and 3 s of an H100.", "Of these, the runs added for a random alloy's supercell (methods run: r²SCAN, a learned potential) used 3.9 vCPU-hours.", "A calculation may also rest on runs that weren't added for it.", "Its runs, timed or not, include those on its pure end members."]}}